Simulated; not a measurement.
{"title": "In(CH₃)₃(g) + H* → In(CH₃)₂* + CH₄(g), at a surface Al atom on H-covered AlN(0001)", "sort": "exchange with a surface group", "process": "epitaxy on AlN from the vapour, or its doping, pretreatment or contamination", "equation": "In(CH₃)₃(g) + H* → In(CH₃)₂* + CH₄(g)", "surface": "H-covered AlN(0001): the face that ends in Al. Three top atoms in four bear H. The site is a surface Al atom. In the equation, * marks a group on the surface.", "molecules": ["trimethylindium"], "series": [{"series": "exchange with a surface group, as the crystal changes (reaction: In(CH₃)₃(g) + H* → In(CH₃)₂* + CH₄(g); face: (0001); cover of the other sites: H)", "what_changes": "the crystal", "here": "AlN, at a surface Al atom, with one top atom in four uncovered"}, {"series": "exchange with a surface group, as the reaction changes (crystal: AlN; face: (0001); cover of the other sites: H; at a surface Al atom, with one top atom in four uncovered)", "what_changes": "the reaction", "here": "In(CH₃)₃(g) + H* → In(CH₃)₂* + CH₄(g)"}, {"series": "exchange with a surface group, as the face changes (reaction: In(CH₃)₃(g) + H* → In(CH₃)₂* + CH₄(g); crystal: AlN; cover of the other sites: H)", "what_changes": "the face", "here": "(0001), at a surface Al atom, with one top atom in four uncovered"}], "method": {"slab": "The slab has 8 atomic layers, and was built at the bulk's r²SCAN+rVV10 lattice constants. Its lowest two layers are held, as is the underside's ending of H on three dangling bonds in four and BF₃ on the fourth. The top's reconstruction and cover were chosen, and weren't tested against others. For this record DFT relaxed all but the 45 held atoms of the slab's 126 (Al₄₈B₃N₄₈H₁₈F₉), in a periodic cell of 10.75 by 10.75 Å at 120° (1.00 nm²) that is 27.5 Å high.", "dft": "Plane-wave PAW DFT in our DFT code, with a cutoff of 570 eV (around which the plane waves fade out), a 2×2 mesh of k-points shifted from Γ by 0.5 and 0.5 of a step, Gaussian smearing of 0.02 eV and a dipole correction. Each gas is one molecule in a box, at the same cutoff. Structures were converged on r²SCAN+rVV10's own forces, to 0.03 eV/Å unless a doubt says otherwise, by our optimiser, in which a learned potential only chooses the next point. Each energy is then a single point with a search for lower electronic states, magnetic ones included. The values in HSE06-D3(BJ), rev-vdW-DF2, RPBE and ωB97M-V are such single points on r²SCAN+rVV10's structures, and not those methods' own minima or saddles. RPBE has no dispersion term, so can put a state that dispersion binds, as it does a large adsorbed molecule, far too high.", "search": "Paths were searched with the potential PET-MAD (PET-MAD-S 1.6, learned from r²SCAN without spin), with D3(BJ) added. From 1 choice of reacting atoms it relaxed 438 poses with the bonds half made, tried to climb from 54 of them to saddles, and drove the bonds from 78 other starts, and found 7 paths, repeats included. One of the lowest paths was then tried in DFT. A path, or another reaction altogether, may exist.", "zero_point_terms": "They are harmonic, from the vibrations of 18 atoms at and around the reacting bonds, with all the others held. Each is for r²SCAN+rVV10's own states, and needn't suit a method whose value is between others."}, "known_errors": ["This sort of step hasn't been checked against measurements. Where 17 of our saddles' energies from the gas were set against experiments, mostly for small molecules on silicon and metals, r²SCAN+rVV10 was off by 0.38 eV on average (70% of their mean size), and too low in 16. On the same structures the error was 0.30 eV (55%) in rev-vdW-DF2, 0.28 eV (51%) in RPBE.", "In 94 random steps of this kind, a second search with two to four times the tries found a path more than 0.1 eV lower, or one with no barrier, in 6, where barriers averaged 1.0 eV. Six slower ones hadn't ended, and neither search can find a mechanism that wasn't among its routes.", "On our structures, mostly of non-metals, VASP's single points repeated 133 of r²SCAN+rVV10's barriers to 0.008 eV on average (1% of their mean size), and 159 reaction energies to 0.012 eV (1%). A finer k-mesh moved such values by under 0.01 eV on average (under 1%), and by 0.17 eV at most.", "Energies are electronic ones, extrapolated to no smearing, with no zero-point, thermal or entropy terms and no spin–orbit coupling. They hold for this slab and coverage, and the slab's size wasn't varied for this case."], "doubts": ["Some of these results are doubtful; see the notes after them."], "reacting_bonds": {"where_the_product's_search_began": "the molecule's C atom bonds to the surface group's H atom, and the rest of the molecule stays on the surface", "bonds_to_form": ["C128–H125"], "bonds_to_break": ["In127–C128", "Al6–H125"], "pairs_that_the_search_drew_together": ["In127–Al6"]}, "outcome": "No path for this step was found, so the barrier is unknown. One search ended thus: “It reacted in another way first.” The product is the lowest that a separate search with the potential found, relaxed by DFT.", "values": [{"quantity": "barrier", "definition": "No path was found.", "eV": null}, {"quantity": "reaction energy, with further reactions", "definition": "The energy of the products apart less that of the reactants apart. It's negative where the step releases energy. It isn't that of the equation as written, since other bonds have changed too (in the surface after the step, Al1–C136 and H119–In127 formed, and In127–C136 parted).", "eV": {"r²SCAN+rVV10": -3.18, "HSE06-D3(BJ)": -3.37, "rev-vdW-DF2": -2.97, "RPBE": -2.32, "ωB97M-V": -3.09}, "agreement": "The slab's 4 methods with dispersion agree on the sign, and span 0.40 eV, or 13% of r²SCAN+rVV10's value. RPBE, without dispersion, has the same sign as r²SCAN+rVV10.", "zero_point_term_to_add_eV": {"r²SCAN+rVV10": 0.12}}], "states": {"about": "All of these are r²SCAN+rVV10's, unless a key names another method. An atom's number is its place in the cell, and a bonded neighbour is any atom within about 1.3 times the sum of the covalent radii, which at a saddle can be a mere contact. Stiff vibrations are the harmonic ones above 1300 cm⁻¹, of the atoms around the reacting bonds alone. A slab's gap and edges are those of the whole thin slab at its k-points, surface states and underside included, so they aren't the material's own. Those points omit Γ, so they can overstate even the slab's gap, and serve only to compare states. Where a molecule has no bound empty level, its LUMO is a state of its box. The dipole is the whole cell's, and is positive where its positive end is on top.", "in_order": [{"state": "the surface before the step", "is": "a minimum", "lengths_Å": {"Al6–H125": 1.58}, "stiff_vibrations_per_cm": [1946], "bonded_neighbours_Å": {"Al6": "H125 1.58, N17 1.91, N16 1.93, N20 1.93", "H125": "Al6 1.58"}, "bader_charges_e": {"Al6": 2.44, "H125": -0.74}, "gap_eV": {"r²SCAN+rVV10": 4.08, "HSE06-D3(BJ)": 4.86}, "band_edges_from_the_vacuum_eV": {"r²SCAN+rVV10": {"highest_filled": -8.15, "lowest_empty": -4.07}, "HSE06-D3(BJ)": {"highest_filled": -8.65, "lowest_empty": -3.79}}, "dipole_e_Å": -0.35}, {"state": "the arriving gas", "is": "a molecule of InC₃H₉", "lengths_Å": {"In127–C128": 2.17}, "bonded_neighbours_Å": {"In127": "C128 2.17, C132 2.17, C136 2.17", "C128": "H130 1.09, H131 1.09, H129 1.09, In127 2.17"}, "bader_charges_e": {"In127": 1.23, "C128": -0.38}, "homo_lumo_gap_eV": {"r²SCAN+rVV10": 4.76, "HSE06-D3(BJ)": 5.4}}, {"state": "the surface after the step", "is": "a minimum", "lengths_Å": {"In127–Al6": 2.67}, "bonded_neighbours_Å": {"Al6": "N17 1.89, N16 1.90, N20 1.93, In127 2.67", "In127": "C132 2.14, H119 2.16, Al6 2.67"}, "bader_charges_e": {"Al6": 2.33, "In127": 0.41}, "gap_eV": {"r²SCAN+rVV10": 3.15, "HSE06-D3(BJ)": 3.77}, "band_edges_from_the_vacuum_eV": {"r²SCAN+rVV10": {"highest_filled": -6.33, "lowest_empty": -3.18}, "HSE06-D3(BJ)": {"highest_filled": -6.67, "lowest_empty": -2.9}}, "dipole_e_Å": 0.26, "other_bonds_since_the_reactants": "Al1–C136 and H119–In127 formed, and In127–C136 parted"}, {"state": "the leaving gas", "is": "a molecule of CH₄", "lengths_Å": {"C128–H125": 1.09}, "bonded_neighbours_Å": {"H125": "C128 1.09", "C128": "H130 1.09, H131 1.09, H125 1.09, H129 1.09"}, "bader_charges_e": {"H125": -0.01, "C128": 0.02}, "homo_lumo_gap_eV": {"r²SCAN+rVV10": 9.74, "HSE06-D3(BJ)": 10.18}}]}, "structures": {"about": "Positions in Å of the reacting groups and the atoms that hold them, with the vacuum along +z. The slab is periodic in its plane, so two bonded atoms may be printed a cell apart. The minima and saddles are r²SCAN+rVV10's.", "the surface before the step": "Al1 3.58 0.00 15.75; Al6 3.56 3.10 16.17; N16 4.49 1.56 15.47; N17 1.79 3.10 15.46; N20 4.49 4.65 15.47; H119 6.27 1.55 17.75; H125 3.58 3.10 17.75", "the surface after the step": "Al1 3.58 -0.01 16.19; Al6 3.60 3.09 16.10; N16 4.48 1.54 15.45; N17 1.82 3.10 15.48; N20 4.49 4.66 15.44; H119 6.20 1.76 17.72; In127 4.65 3.01 18.56; C132 5.30 2.93 20.60; H133 5.97 3.76 20.80; H134 4.43 2.99 21.26; H135 5.82 1.99 20.77; C136 3.60 -0.01 18.16; H137 2.92 0.73 18.60; H138 3.23 -0.97 18.53; H139 4.59 0.10 18.59"}, "notes_on_the_results": {"doubts": ["Off the path, the search met a minimum at -2.45 eV in r²SCAN+rVV10, in which bonds have already changed (Al1–C136 and H125–In127 formed, and In127–C136 parted). So there may be an easier way, and no value counts from it.", "By the surface after the step, Al1–C136 and H119–In127 formed, and In127–C136 parted too. The equation doesn't show that, and the energies include it."]}, "run_times": ["relaxations with the learned potential PET-MAD and D3(BJ) (126 atoms): 29 s on 8 vCPUs (Intel Xeon).", "search for the step's paths with the learned potential PET-MAD and D3(BJ), 2 runs (139 atoms): 6,359 to 10,734 s each on 16 vCPUs (AMD EPYC).", "search for the lowest product with the learned potential PET-MAD and D3(BJ) (139 atoms): 270 s on 16 vCPUs (Intel Xeon).", "r²SCAN+rVV10 relaxation in our DFT code, with the learned potential PET-MAD choosing the steps, 3 runs (126 to 139 atoms): 48 to 383 s each on 16 vCPUs (AMD EPYC, Intel Xeon).", "r²SCAN+rVV10 single point in our DFT code, with a search for lower electronic states, 3 runs (126 to 139 atoms): 72 to 233 s each on 16 vCPUs (AMD EPYC, AMD EPYC 9755, Intel Xeon).", "r²SCAN+rVV10 relaxation of a molecule in our DFT code, with the learned potential PET-MAD choosing the steps, 2 runs (5 to 13 atoms): 29 to 58 s each on 8 vCPUs (AMD EPYC, Intel Xeon).", "r²SCAN+rVV10 single point of a molecule in our DFT code, with a search for lower electronic states, 2 runs (5 to 13 atoms): 27 to 52 s each on 8 vCPUs (AMD EPYC, Intel Xeon).", "rev-vdW-DF2 single point of a molecule in our DFT code, with a search for lower electronic states, 2 runs (5 to 13 atoms): 17 to 19 s each on 8 vCPUs (AMD EPYC, AMD EPYC 9755).", "RPBE single point of a molecule in our DFT code, with a search for lower electronic states, 2 runs (5 to 13 atoms): 12 to 24 s each on 8 vCPUs (AMD EPYC, Intel Xeon).", "HSE06-D3(BJ) single point of a molecule in our DFT code, with a search for lower electronic states, 2 runs (5 to 13 atoms): 27 to 37 s each on 8 vCPUs (AMD EPYC, AMD EPYC 9755).", "ωB97M-V single point of a molecule in our DFT code, with a search for lower electronic states, 2 runs (5 to 13 atoms): 89 to 111 s each on 8 vCPUs (AMD EPYC, Intel Xeon).", "rev-vdW-DF2 single point in our DFT code, with a search for lower electronic states, 2 runs (126 to 134 atoms): 51 to 74 s each on 16 vCPUs (AMD EPYC).", "RPBE single point in our DFT code, with a search for lower electronic states, 2 runs (126 to 134 atoms): 41 to 77 s each on 16 vCPUs (AMD EPYC).", "HSE06-D3(BJ) single point in our DFT code, with a search for lower electronic states (126 atoms): 20 s on one H200.", "ωB97M-V single point in our DFT code, with a search for lower electronic states, 2 runs (126 to 134 atoms): 4,239 to 5,198 s each on 16 vCPUs (AMD EPYC 9755, Intel Xeon).", "HSE06-D3(BJ) single point in our DFT code, with a search for lower electronic states (134 atoms): 998 s on 16 vCPUs (Intel Xeon).", "r²SCAN+rVV10 force constants by finite differences in our DFT code, 2 runs (126 to 134 atoms): 237 to 766 s each on 16 vCPUs (AMD EPYC).", "r²SCAN+rVV10 force constants by finite differences in our DFT code, 2 runs (5 to 13 atoms): 123 to 249 s each on 8 vCPUs (AMD EPYC, AMD EPYC 9755).", "r²SCAN+rVV10 search for saddles and their ends in our DFT code, with the learned potential PET-MAD choosing the steps (139 atoms): 446 s on 16 vCPUs (AMD EPYC)."]}